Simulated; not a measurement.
{"formula": "Mg2SiO4", "space_group": "Cmc2_1", "property": "point defect", "of": {"defect": "Fe on Mg's site", "site": ["Mg", "4a", 0, 0.3613, 0.169]}, "method": {"name": "r²SCAN supercell at one k-point, searched from several starting structures in PBEsol, corrected for its size, and set against HSE06's band edges", "program": "VASP 6.6.1, with our DFT code for the band edges and the permittivity, and pydefect 0.10.1 for the correction", "known_error": "Twenty-nine levels of Ti to Cu, nearly all in tetrahedral semiconductors, were 0.2 eV from measured ones on average, but both in gaps of over 3.5 eV were 0.8 too high; formation energies were 0.5 eV off for Schottky and Frenkel pairs, nearly all in halides, and a like calculation of neutral oxygen vacancies was 0.8 eV off."}, "notes": ["An electron that might trap itself beside it wasn't sought. Only the nearest neighbours are listed, so longer bonds may be left out.", "The remaining notes are on the crystal's structure and ground state.", "The gap in r²SCAN is typically 20 to 30% too narrow, by our tests."], "caution": "Some of these results are doubtful; see the notes after them.", "structure": {"cell": {"a": 2.765, "b": 9.376, "c": 9.366}, "sites": [["Mg", "4a", 0, 0.1091, 0], ["Mg", "4a", 0, 0.3613, 0.169], ["Si", "4a", 0, 0.373, 0.8143], ["O", "4a", 0, 0.0061, 0.253], ["O", "4a", 0, 0.2477, 0.361], ["O", "4a", 0, 0.2946, 0.642], ["O", "4a", 0, 0.4548, 0.9776]], "relaxed_in": "r²SCAN", "starting_structure": "a calculated one from the Materials Project"}, "values": {"stable_charges": null, "transition_levels": null, "formation_energy_with_fermi_level_at_valence_band_top_eV": null, "formation_energy_with_fermi_level_in_mid_gap_eV": null}, "ground_state": {"method": "r²SCAN", "program": "our DFT code", "energy_above_hull_meV_per_atom": 208, "magnetic_order": "none"}, "notes_on_the_results": {"notes": ["Charges from +4 to −4 were calculated, in a supercell of 112 atoms whose images lie 10.9 Å apart. There, at one mean-value k-point, away from Γ, VASP relaxed 49 defect structures with PBEsol, and then, with r²SCAN, the best at each charge that the defect held. A relaxation stops, often at its first step in the second functional, once it is predicted to gain under 4 meV more in the first or 8 meV in the second, and that gain is counted. One that runs out of steps may have up to 50 meV left. The size correction (after Kumagai and Oba) uses a static permittivity of 10.6 to 18.4 by axis. Of two sites it is on the one that is lowest at a charge of 0, by 0.44 eV in PBEsol. Its other charges were started only there, and on another site its levels may differ.", "The band edges are HSE06's, by our DFT code, 6.7 eV apart. Aligned by the mean electrostatic potential, HSE06's valence-band top lies 0.91 eV below r²SCAN's, and its conduction-band bottom 0.12 eV above r²SCAN's, whose gap is 5.71 eV with the supercell's settings. Unless it is said below, a deep level stays put while those edges move, so its depth changes by that edge's shift.", "The defect's levels aren't settled, since at a charge of −4 a run didn't finish or didn't settle.", "The study goes on without counting those runs of the defect, so none of the numbers below is settled. As the Fermi level rises through the gap, the defect's charge goes from +3 to +2, then +1, then 0, then −1, then −2, then −3. (+3/+2) lies 0.90 eV above the valence-band top and 5.84 eV below the conduction-band bottom. (+2/+1) lies 1.10 eV above the valence-band top and 5.64 eV below the conduction-band bottom. (+1/0) lies 2.93 eV above the valence-band top and 3.81 eV below the conduction-band bottom. (0/−1) lies 5.57 eV above the valence-band top and 1.18 eV below the conduction-band bottom. (−1/−2) lies 6.39 eV above the valence-band top and 0.35 eV below the conduction-band bottom. (−2/−3) lies 6.68 eV above the valence-band top and 0.06 eV below the conduction-band bottom.", "At a charge of 0, with four unpaired electrons and 92% of the atoms' spin on one Fe, it has 6 O at 1.95 to 2.16 Å, where Mg had 6 O at 2.00 to 2.09 Å. At a charge of −1, with three unpaired electrons and 95% of the atoms' spin on one Fe, it has 6 O at 2.01 to 2.28 Å, where Mg had 6 O at 2.00 to 2.09 Å. At a charge of +1, with five unpaired electrons and 84% of the atoms' spin on one Fe, it has 6 O at 1.93 to 2.11 Å, where Mg had 6 O at 2.00 to 2.09 Å. At a charge of +2, with two unpaired electrons and 85% of the atoms' spin on one Fe, it has 6 O at 1.86 to 1.94 Å, where Mg had 6 O at 2.00 to 2.09 Å. At a charge of −2, with two unpaired electrons and 91% of the atoms' spin on one Fe, it has 4 O at 2.00 to 2.17 Å and 1 Si at 2.16 Å, where Mg had 6 O at 2.00 to 2.09 Å (of which 2 O are now 2.53 to 2.55 Å away), and one Si atom has moved 0.9 Å towards the defect's site.", "Formation energy, not settled: 0.71 eV with the Fermi level in mid-gap (−4.22 eV at the valence-band top and −0.88 eV at the conduction-band bottom), under the conditions of growth that favour the defect most, with chemical potentials, counted from the elements at 0 K, of 0.00 eV for Fe and −3.00 eV for Mg, in equilibrium with solid Mg₁₄Si₅O₂₄, solid MgSiO₃ from the Materials Project and solid Mg₇FeSi₄O₁₆ from the Materials Project. Where the energy is below zero, the defect would form until it had moved the Fermi level. These energies put the crystal 180 meV per atom above its competing phases of other formulas, so it is taken as level with them, which narrows the chemical potentials' range or fixes them.", "At a charge of +1 the defect can capture an electron from the conduction-band bottom, which frees 3.81 eV. Its luminescence isn't settled, since its levels aren't, so these numbers are only for information. The atoms then move, by 1.4 amu^½ Å in mass-weighted distance, and give 1.22 eV to phonons, so the emission peaks at 2.59 eV. Of that relaxation, 0.52 eV is the correction for the cell's size, mostly for the ions' polarisation beyond it. The motion and its forces are only those within the cell. By the forces that set off that motion, the phonons' mean energy is 83 meV, and so the Huang–Rhys factor is 15. That makes the band 0.75 eV wide at half its height in the cold, and 0.78 eV at 300 K. The two states' parabolas cross 1.4 eV up, which is the classical barrier to capture without light. Any error in HSE06's gap passes into these energies.", "At a charge of −4 at least one starting structure didn't settle, or rearranged the whole cell, and is left out. Where Fe has a partly filled d or f shell, its levels are less sure, since r²SCAN misplaces such a shell. At a charge of +4 a state with four unpaired electrons lay lowest in PBEsol, but had some of its charge in a band. So the one that was kept, with no unpaired electrons, may be an excited state, and that charge more stable than it seems. That near the conduction-band bottom, and at so high a charge, (−2/−3) may not lie in the gap at all, given the error of the correction for the cell's size.", "The remaining notes are on the crystal's structure and ground state.", "The crystal lies 208 meV per atom above another structure of this formula, a measured one (COD 9014297) in space group Pnma."]}, "run_times": {"this_property": ["Our DFT code, r²SCAN single point (14 atoms, 80 k-points): 11 s on 4 vCPUs (AMD EPYC).", "Our DFT code, HSE06 single point with band energies (14 atoms, 40 k-points, bands at 1 k-point): 22 s on 16 vCPUs (AMD EPYC).", "Our DFT code, r²SCAN single point with band energies (14 atoms, 225 k-points, bands at 4 k-points): 17 s on 4 vCPUs (AMD EPYC).", "Our DFT code, r²SCAN DFPT Γ-point phonons, permittivity and Born charges with their ground state (14 atoms, 80 k-points, further k-points of its own for the field's response): 29 s on 16 vCPUs (AMD EPYC).", "pydefect, finite-size charge corrections, 54 runs: 1 to 3 s each on 4 vCPUs, summing to 2.1 min.", "Its runs, timed or not, include those on the perfect crystal, and any on an element, but not those behind its hull of competing phases."]}}